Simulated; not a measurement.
{"formula": "Eu2NiMnO6", "space_group": "P2_1/c", "property": "Bader charges", "method": {"name": "r²SCAN+U (U = 2.4 eV on Ni and 1.7 eV on Mn), with Bader's analysis of the density", "program": "our DFT code", "known_error": "In our tests on over 100 crystals, our DFT code's and VASP's mean charges of an element differed by 0.01 e in the median, and by about 0.3 e at most, in perchlorates, where our DFT code's match a calculation with all the electrons."}, "notes": ["A Bader charge is not an oxidation state: in a salt it's usually smaller, and in an alloy it also counts how the atoms share the space.", "Our own script averages the atoms' charges, and gives any maximum of the density on a bond between two like atoms of a non-metal or metalloid to those atoms.", "The remaining notes are on the crystal's structure and ground state.", "r²SCAN puts Eu's filled 4f levels too high, which narrows the gap of a compound of divalent Eu or closes it, and its volume can be 5% too small. It also binds trivalent Eu too weakly, by about 0.6 eV for each Eu atom beyond its usual error, in our test against measurement.", "Beside the open 4f shell of trivalent Ce, Eu or Yb, the gap in r²SCAN+U usually opens at the 4f levels, and was 4 to 8 times too narrow in our tests on five oxides.", "r²SCAN+U can choose the wrong magnetic order, or give one to a crystal that really has none."], "caution": "The crystal's structure or ground state is in some doubt; see the notes after the results.", "structure": {"cell": {"a": 5.362, "b": 5.44, "c": 9.317, "beta": 125}, "sites": [["Eu", "4e", 0.2443, 0.0447, 0.7495], ["Ni", "2a", 0, 0, 0], ["Mn", "2d", 0.5, 0, 0.5], ["O", "4e", 0.1672, 0.1892, 0.4609], ["O", "4e", 0.273, 0.7064, 0.4606], ["O", "4e", 0.337, 0.0193, 0.2578]], "relaxed_in": "r²SCAN+U (U = 2.4 eV on Ni and 1.7 eV on Mn)", "starting_structure": "a guess, made by putting other elements into another crystal's structure, and relaxing or resizing it with learned potentials"}, "values": {"mean_charges_e": {"Eu": 2.08, "Ni": 1.35, "Mn": 1.98, "O": -1.25}, "mean_basin_volumes_Å3": {"Eu": 14.4, "Ni": 8.1, "Mn": 6.5, "O": 11.3}}, "ground_state": {"method": "r²SCAN+U", "program": "our DFT code", "energy_above_hull_meV_per_atom": 0, "magnetic_order": "ferromagnetic"}, "notes_on_the_results": {"notes": ["The remaining notes are on the crystal's structure and ground state.", "Its Eu has a moment of about 6 μB, which marks it as trivalent, or nearly so. The real trivalent ion has no moment in its ground state, since its orbital moment, which is left out here, cancels its spin. r²SCAN+U also puts its one empty majority-spin 4f level at or just above the Fermi level, which closes any real gap or makes it far too narrow."]}, "run_times": {"this_property": ["Our DFT code, r²SCAN+U single point with Bader charges (20 atoms, 200 k-points, spin-polarised): 76 s on 16 vCPUs (AMD EPYC)."]}}